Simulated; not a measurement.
{"formula": "C19H20Ru", "space_group": "P-1", "property": "electric field gradients and quadrupole couplings", "method": {"name": "r²SCAN+rVV10", "program": "dft", "known_error": "In our tests on 74 crystals, 83 quadrupole couplings of various elements lay typically 10% from the measured ones, and within 25% four times in five, though small ones can be far off."}, "notes": ["The gradients are for atoms at rest. Vzz is the tensor's principal value of largest size. A coupling is the size of eQVzz/h, for the isotope's tabulated quadrupole moment Q (Stone, IAEA, INDC(NDS)-0833, 2021). A site's number counts its element's sites in the structure's order.", "Our tests had no ²H. Where water or a CH₃, NH₃ or NH₄ group turns, a measured coupling is an average, and can be far smaller.", "The remaining notes are on the crystal's structure and ground state.", "In a crystal of molecules, the gap in r²SCAN+rVV10 was typically 35 to 45% narrower than by G₀W₀ in our tests."], "caution": "Some of these results are doubtful; see the notes after them.", "values": {"sites": {"Ru": {"Vzz_1e21_V_per_m2": -8.2, "asymmetry": 0.36, "isotope": "101Ru", "quadrupole_coupling_size_MHz": 91.2, "highest_NQR_line_MHz": 26.7}, "C1": {"Vzz_1e21_V_per_m2": 2.89, "asymmetry": 0.08}, "C2": {"Vzz_1e21_V_per_m2": 1.69, "asymmetry": 0.29}, "C3": {"Vzz_1e21_V_per_m2": -0.31, "asymmetry": 0.23}, "C4": {"Vzz_1e21_V_per_m2": 1.75, "asymmetry": 0.21}, "C5": {"Vzz_1e21_V_per_m2": 0.3, "asymmetry": 0.3}, "C6": {"Vzz_1e21_V_per_m2": 3.12, "asymmetry": 0.06}, "C7": {"Vzz_1e21_V_per_m2": 1.42, "asymmetry": 0.41}, "C8": {"Vzz_1e21_V_per_m2": -0.31, "asymmetry": 0.89}, "C9": {"Vzz_1e21_V_per_m2": 1.41, "asymmetry": 0.49}, "C10": {"Vzz_1e21_V_per_m2": 2.75, "asymmetry": 0.22}, "C11": {"Vzz_1e21_V_per_m2": 2.94, "asymmetry": 0.13}, "C12": {"Vzz_1e21_V_per_m2": 1.99, "asymmetry": 0.3}, "C13": {"Vzz_1e21_V_per_m2": -0.46, "asymmetry": 0.67}, "C14": {"Vzz_1e21_V_per_m2": 2.59, "asymmetry": 0.38}, "C15": {"Vzz_1e21_V_per_m2": 2.91, "asymmetry": 0.15}, "C16": {"Vzz_1e21_V_per_m2": 2.46, "asymmetry": 0.39}, "C17": {"Vzz_1e21_V_per_m2": 2.8, "asymmetry": 0.13}, "C18": {"Vzz_1e21_V_per_m2": 1.36, "asymmetry": 0.28}, "C19": {"Vzz_1e21_V_per_m2": -0.29, "asymmetry": 0.83}, "H1": {"Vzz_1e21_V_per_m2": 2.82, "asymmetry": 0.08, "Vzz_axis": "towards a neighbouring C", "isotope": "2H", "quadrupole_coupling_size_MHz": 0.195, "highest_NQR_line_MHz": 0.15}, "H2": {"Vzz_1e21_V_per_m2": 2.9, "asymmetry": 0.07, "Vzz_axis": "towards a neighbouring C", "isotope": "2H", "quadrupole_coupling_size_MHz": 0.2, "highest_NQR_line_MHz": 0.154}, "H3": {"Vzz_1e21_V_per_m2": 2.78, "asymmetry": 0.05, "Vzz_axis": "towards a neighbouring C", "isotope": "2H", "quadrupole_coupling_size_MHz": 0.192, "highest_NQR_line_MHz": 0.147}, "H4": {"Vzz_1e21_V_per_m2": 2.72, "asymmetry": 0.01, "Vzz_axis": "towards a neighbouring C", "isotope": "2H", "quadrupole_coupling_size_MHz": 0.188, "highest_NQR_line_MHz": 0.142}, "H5": {"Vzz_1e21_V_per_m2": 2.88, "asymmetry": 0.06, "Vzz_axis": "towards a neighbouring C", "isotope": "2H", "quadrupole_coupling_size_MHz": 0.199, "highest_NQR_line_MHz": 0.153}, "H6": {"Vzz_1e21_V_per_m2": 2.67, "asymmetry": 0.01, "Vzz_axis": "towards a neighbouring C", "isotope": "2H", "quadrupole_coupling_size_MHz": 0.184, "highest_NQR_line_MHz": 0.139}, "H7": {"Vzz_1e21_V_per_m2": 2.76, "asymmetry": 0.01, "Vzz_axis": "towards a neighbouring C", "isotope": "2H", "quadrupole_coupling_size_MHz": 0.191, "highest_NQR_line_MHz": 0.143}, "H8": {"Vzz_1e21_V_per_m2": 2.91, "asymmetry": 0.07, "Vzz_axis": "towards a neighbouring C", "isotope": "2H", "quadrupole_coupling_size_MHz": 0.201, "highest_NQR_line_MHz": 0.154}, "H9": {"Vzz_1e21_V_per_m2": 2.75, "asymmetry": 0.02, "Vzz_axis": "towards a neighbouring C", "isotope": "2H", "quadrupole_coupling_size_MHz": 0.19, "highest_NQR_line_MHz": 0.143}, "H10": {"Vzz_1e21_V_per_m2": 2.91, "asymmetry": 0.09, "Vzz_axis": "towards a neighbouring C", "isotope": "2H", "quadrupole_coupling_size_MHz": 0.201, "highest_NQR_line_MHz": 0.155}, "H11": {"Vzz_1e21_V_per_m2": 2.89, "asymmetry": 0.08, "Vzz_axis": "towards a neighbouring C", "isotope": "2H", "quadrupole_coupling_size_MHz": 0.2, "highest_NQR_line_MHz": 0.154}, "H12": {"Vzz_1e21_V_per_m2": 2.88, "asymmetry": 0.07, "Vzz_axis": "towards a neighbouring C", "isotope": "2H", "quadrupole_coupling_size_MHz": 0.199, "highest_NQR_line_MHz": 0.153}, "H13": {"Vzz_1e21_V_per_m2": 2.91, "asymmetry": 0.06, "Vzz_axis": "towards a neighbouring C", "isotope": "2H", "quadrupole_coupling_size_MHz": 0.201, "highest_NQR_line_MHz": 0.154}, "H14": {"Vzz_1e21_V_per_m2": 2.89, "asymmetry": 0.07, "Vzz_axis": "towards a neighbouring C", "isotope": "2H", "quadrupole_coupling_size_MHz": 0.2, "highest_NQR_line_MHz": 0.153}, "H15": {"Vzz_1e21_V_per_m2": 2.73, "asymmetry": 0.01, "Vzz_axis": "towards a neighbouring C", "isotope": "2H", "quadrupole_coupling_size_MHz": 0.189, "highest_NQR_line_MHz": 0.142}, "H16": {"Vzz_1e21_V_per_m2": 2.7, "asymmetry": 0.01, "Vzz_axis": "towards a neighbouring C", "isotope": "2H", "quadrupole_coupling_size_MHz": 0.187, "highest_NQR_line_MHz": 0.14}, "H17": {"Vzz_1e21_V_per_m2": 2.67, "asymmetry": 0.01, "Vzz_axis": "towards a neighbouring C", "isotope": "2H", "quadrupole_coupling_size_MHz": 0.184, "highest_NQR_line_MHz": 0.138}, "H18": {"Vzz_1e21_V_per_m2": 2.72, "asymmetry": 0.02, "Vzz_axis": "towards a neighbouring C", "isotope": "2H", "quadrupole_coupling_size_MHz": 0.188, "highest_NQR_line_MHz": 0.142}, "H19": {"Vzz_1e21_V_per_m2": 2.82, "asymmetry": 0.08, "Vzz_axis": "towards a neighbouring C", "isotope": "2H", "quadrupole_coupling_size_MHz": 0.195, "highest_NQR_line_MHz": 0.15}, "H20": {"Vzz_1e21_V_per_m2": 2.88, "asymmetry": 0.08, "Vzz_axis": "towards a neighbouring C", "isotope": "2H", "quadrupole_coupling_size_MHz": 0.199, "highest_NQR_line_MHz": 0.153}}}, "structure": {"cell": {"a": 7.247, "b": 9.974, "c": 10.543, "alpha": 109.13, "beta": 93.66, "gamma": 107.75}, "sites": [["Ru", "2i", 0.2387, 0.0573, 0.2934], ["C", "2i", 0.0279, 0.1769, 0.376], ["C", "2i", 0.0343, 0.8885, 0.1166], ["C", "2i", 0.0431, 0.2577, 0.8589], ["C", "2i", 0.1231, 0.2357, 0.2826], ["C", "2i", 0.1381, 0.7141, 0.1925], ["C", "2i", 0.1409, 0.174, 0.4882], ["C", "2i", 0.2242, 0.9349, 0.0815], ["C", "2i", 0.2522, 0.6875, 0.0749], ["C", "2i", 0.2611, 0.8558, 0.3149], ["C", "2i", 0.2539, 0.565, 0.6424], ["C", "2i", 0.3324, 0.312, 0.3096], ["C", "2i", 0.3478, 0.2269, 0.5044], ["C", "2i", 0.3581, 0.8401, 0.0636], ["C", "2i", 0.3442, 0.6349, 0.559], ["C", "2i", 0.3673, 0.5532, 0.7492], ["C", "2i", 0.4307, 0.3852, 0.226], ["C", "2i", 0.4476, 0.3043, 0.4214], ["C", "2i", 0.4498, 0.9529, 0.3102], ["C", "2i", 0.4656, 0.0756, 0.8193], ["H", "2i", 0.0361, 0.2312, 0.1925], ["H", "2i", 0.0754, 0.0697, 0.9157], ["H", "2i", 0.0692, 0.1256, 0.5582], ["H", "2i", 0.0953, 0.6153, 0.2231], ["H", "2i", 0.1314, 0.8713, 0.6424], ["H", "2i", 0.1313, 0.353, 0.9521], ["H", "2i", 0.1393, 0.2469, 0.7831], ["H", "2i", 0.0943, 0.518, 0.6257], ["H", "2i", 0.1486, 0.6095, -0.0194], ["H", "2i", 0.2519, 1.0132, 0.0276], ["H", "2i", 0.233, 0.8516, 0.414], ["H", "2i", 0.2584, 0.6436, 0.4757], ["H", "2i", 0.2942, 0.4966, 0.8134], ["H", "2i", 0.3434, 0.3911, 0.1418], ["H", "2i", 0.3607, 0.6359, 0.0918], ["H", "2i", 0.4063, 0.8234, 0.9649], ["H", "2i", 0.3666, 0.141, 0.8232], ["H", "2i", 0.3785, 0.9675, 0.8257], ["H", "2i", 0.436, 0.2175, 0.5859], ["H", "2i", 0.4448, 0.9844, 0.5944]], "relaxed_in": "r²SCAN+rVV10", "starting_structure": "a measured one from the Crystallography Open Database"}, "ground_state": {"method": "r²SCAN+rVV10", "program": "dft", "energy_above_hull_meV_per_atom": 161, "magnetic_order": "none"}, "notes_on_the_results": {"notes": ["Where the asymmetry is near 1, Vzz's sign and axis say little.", "The remaining notes are on the crystal's structure and ground state.", "Its volume ends 5% smaller than in the measured structure from which it began. The calculation leaves out thermal and zero-point expansion."]}, "run_times": {"this_property": ["r²SCAN+rVV10 single point with electric field gradients (80 atoms, 72 k-points): 54 s on 16 vCPUs (Intel Xeon)."]}}